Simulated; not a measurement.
{"formula": "Ba3MgZn7", "space_group": "Cmcm", "property": "Bader charges", "method": {"name": "r²SCAN, with Bader's analysis of the density", "program": "our DFT code", "known_error": "In our tests on over 100 crystals, our DFT code's and VASP's mean charges of an element differed by 0.01 e in the median, and by about 0.3 e at most, in perchlorates, where our DFT code's match a calculation with all the electrons."}, "notes": ["Sites are numbered by element in the order of the structure's list, and are given only where an element's atoms differ by 0.05 e or more.", "A Bader charge is not an oxidation state: in a salt it's usually smaller, and in an alloy it also counts how the atoms share the space.", "Our own script averages the atoms' charges, and gives any maximum of the density on a bond between two like atoms of a non-metal or metalloid to those atoms.", "Electrons between the atoms, as in an electride, count as an atom's unless the density has a maximum there."], "values": {"mean_charges_e": {"Ba": 1.17, "Mg": 1.32, "Zn": -0.69}, "charges_of_unlike_sites_e": {"Zn1": -0.9, "Zn2": -0.61, "Zn3": -0.69, "Zn4": -0.68}, "mean_basin_volumes_Å3": {"Ba": 32.0, "Mg": 10.0, "Zn": 27.9}}, "structure": {"cell": {"a": 4.37, "b": 21.294, "c": 12.96}, "sites": [["Ba", "4c", 0, 0.2409, 0.25], ["Ba", "8f", 0, 0.1062, 0.5558], ["Mg", "4c", 0, 0.0505, 0.25], ["Zn", "4c", 0, 0.4521, 0.25], ["Zn", "8f", 0, 0.2722, 0.5346], ["Zn", "8f", 0, 0.3706, 0.6536], ["Zn", "8f", 0, 0.481, 0.594]], "relaxed_in": "r²SCAN", "starting_structure": "a calculated one from the Alexandria database"}, "ground_state": {"method": "r²SCAN", "program": "our DFT code", "energy_above_hull_meV_per_atom": 34, "magnetic_order": "none"}, "run_times": {"this_property": ["Our DFT code, r²SCAN single point with Bader charges (22 atoms, 160 k-points): 91 s on 16 vCPUs (Intel Xeon)."]}}